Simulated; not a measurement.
{"material": "amorphous SiO₂/largely crystalline HfO₂ with an oxide layer of 75% C and 25% La", "family": "dipole layers between amorphous silica and largely crystalline hafnia", "design": {"dopant": "La", "codopant": "C", "share": 75}, "added_cations_1e14_per_cm2": {"C": 5.44, "La": 1.81}, "method": "Learned potentials made this structure. NEP89 quenched the two films, and PET-MAD relaxed them, and then, with every mass set to 25 u, melted the middle of the stack at 5000 K, held it at 3200 K for 4.5 ps, cooled it to 1400 K in 9 ps and then to 100 K, and relaxed it. r²SCAN at 500 eV (PAW, Γ point, dipole correction) then relaxed it for up to 12 steps, towards 0.12 eV/Å. Atoms tagged 0 stayed where the potentials put them, and those tagged 2 moved as one body. The undoped stacks' and crystalline oxides' values were calculated beforehand in the DFT code, with the same PAW files. A threshold shift is the vacuum step of a blank, which is the same stack with a layer of HfO₂, less this stack's. In trials with C alone, no chain of bonds joined the silica to the hafnia in 12 of 16 cells. The shift of such a cell is that of two separate faces with the oxide between them, and not of a bonded gate stack. About half of the carbon was free CO₂.", "check_against_measurements": "This method missed its check: for six elements, differences between mean shifts were 0.32 V off, where 0.25 was allowed and predicting no change gives 0.44. That supports a large change's direction, and not its size. The other quantities are unchecked.", "limits": "There is no silicon channel, gate metal or fixed charge, and the layer was put at the interface by hand. The potentials have no explicit long-range electrostatics. PET-MAD's energies favour large dipoles more than r²SCAN's do, so it probably exaggerates differences between layers. The slab's free faces can set its gap. The melt's height is fixed by an assumed volume for each oxide, which the added thickness mostly repeats.", "note": "This is one small glass. Its step scatters from glass to glass by 0.6 to 1.2 V, depending on the layer, so only the mean of many is a prediction. A state's shares are as the DFT code divides it among the atoms, and another division would give other shares.", "zero_of_the_shifts": "The blank only adds HfO₂ to HfO₂, which should shift nothing, yet its vacuum step lies 0.26 ± 0.05 V from that of the stack with no layer, for an unknown cause. So the zero of these shifts is unsure by about that much, and those from the blank were mostly more negative than the measured ones.", "r2SCAN": {"vacuum_step_hafnia_less_silica_eV": -0.7, "slab_gap_eV": 4.394, "highest_filled_state_shares": {"Si": 0.0, "O": 0.95, "Hf": 0.05, "La": 0.0, "C": 0.0}, "lowest_empty_state_shares": {"Si": 0.0, "O": 0.44, "Hf": 0.56, "La": 0.0, "C": 0.0}, "threshold_shift_V": -0.844, "largest_force_left_eV_per_angstrom": 0.119, "dopants": {"C": {"effective_coordination_number": 2.31, "oxygen_bond_angstrom": 1.202, "share_of_its_oxygens_on_Si": 0.0, "share_of_its_oxygens_on_Hf": 0.21}, "La": {"effective_coordination_number": 5.5, "oxygen_bond_angstrom": 2.434, "share_of_its_oxygens_on_Si": 0.27, "share_of_its_oxygens_on_Hf": 0.45}}, "Si_O_Si_bridges": 47, "oxygens_on_one_Si": 2, "O_O_bonds": 0}, "structure_from_the_learned_potentials": {"cell_angstrom": [10.5, 10.5, 30.0], "elements": "Si O Si Si Si O O O O Si O O Si O O O O O Si O O Si O O Si Si O Si O Si O O O O Si O O Si O Si O O O Si Si O Si Si Si O Si O O O Si O O O O O O O O Si O O O O O Si O O Hf O Hf O O O O O O Hf O O O Hf Hf O Hf O O Hf Hf Hf O O Hf O Hf O O Hf Hf Hf O Hf O O O Hf O O Hf Hf Hf O O O O O O Hf O O Hf O O O O O O O O O O Hf O O Hf Hf O O O O La O O O O O O C O O La C O C C C O O C O O O O", "tags": "00001001110001000001110011011001110110111000011011000011100110111100100022121212221221212222211121112112212222112212212112211122222111111211111111111111111111111111111", "positions_angstrom": [[8.664, 9.329, 6.207], [10.185, 8.838, 6.146], [7.684, 6.596, 6.06], [7.259, 2.282, 8.486], [7.806, 8.837, 11.594], [2.057, 10.131, 6.128], [5.978, 1.662, 7.693], [2.603, 5.691, 11.469], [3.81, 10.324, 12.278], [2.827, 2.367, 9.067], [9.453, 3.037, 5.214], [3.985, 9.291, 7.604], [4.941, 5.082, 6.234], [10.187, 0.026, 9.532], [10.035, 4.465, 7.463], [1.264, 8.725, 8.192], [8.048, 9.364, 7.727], [1.68, 3.224, 8.26], [7.469, 8.053, 8.527], [10.403, 0.115, 19.426], [3.542, 7.343, 9.473], [2.478, 0.471, 11.507], [6.226, 5.941, 5.717], [8.746, 0.332, 5.597], [5.253, 4.414, 9.18], [3.863, 6.486, 10.812], [8.416, 2.32, 7.371], [9.142, 0.828, 10.516], [4.129, 3.277, 9.282], [5.539, 1.998, 6.147], [4.389, 0.881, 5.876], [0.2, 6.074, 12.276], [0.071, 8.043, 10.46], [7.879, 1.433, 9.702], [3.386, 0.126, 6.918], [2.609, 1.791, 10.564], [0.551, 4.936, 9.918], [2.026, 5.938, 6.081], [8.517, 10.275, 11.56], [4.808, 9.164, 11.706], [6.722, 3.712, 9.102], [6.88, 1.986, 5.224], [7.811, 8.13, 5.459], [4.512, 8.522, 8.905], [0.859, 4.606, 8.377], [9.884, 1.968, 11.377], [0.378, 2.236, 12.67], [1.22, 8.806, 6.571], [1.091, 5.013, 11.428], [5.058, 5.437, 10.454], [9.922, 4.499, 5.834], [8.8, 5.603, 5.438], [1.813, 5.718, 7.682], [5.887, 7.891, 8.386], [10.369, 7.688, 12.05], [1.151, 3.636, 12.224], [6.327, 9.058, 12.254], [4.932, 5.23, 7.837], [3.539, 5.602, 5.615], [1.999, 9.78, 10.516], [1.472, 0.989, 12.654], [0.9, 5.006, 5.317], [4.877, 9.507, 10.127], [0.74, 9.273, 9.632], [7.743, 8.183, 10.103], [8.792, 7.863, 12.432], [4.967, 3.49, 5.923], [1.839, 7.519, 5.828], [0.949, 8.422, 12.963], [8.409, 1.913, 5.8], [7.998, 6.759, 7.675], [3.024, 1.074, 8.161], [6.292, 5.303, 23.261], [7.404, 3.553, 22.97], [5.505, 10.425, 20.426], [10.125, 0.051, 22.773], [9.107, 5.625, 20.414], [7.734, 1.804, 24.784], [5.994, 1.829, 21.21], [4.925, 1.801, 24.736], [10.124, 3.546, 22.768], [3.628, 0.05, 24.359], [7.319, 0.408, 19.598], [2.155, 0.05, 22.967], [7.405, 0.055, 22.971], [0.453, 8.567, 19.376], [1.04, 1.8, 23.25], [3.791, 4.923, 20.405], [1.042, 8.8, 23.252], [2.483, 8.801, 24.782], [2.483, 1.803, 24.775], [8.88, 3.55, 24.357], [1.042, 5.299, 23.25], [7.42, 2.516, 18.797], [4.691, 6.364, 17.448], [9.145, 8.779, 20.659], [6.293, 8.805, 23.259], [7.46, 4.334, 14.252], [7.87, 7.181, 20.837], [5.428, 3.387, 19.208], [4.876, 0.053, 22.776], [2.686, 6.659, 20.787], [3.612, 8.301, 18.278], [8.879, 0.053, 24.359], [7.736, 5.302, 24.786], [10.31, 3.86, 20.55], [10.177, 1.801, 24.729], [4.926, 5.302, 24.735], [2.154, 7.05, 22.968], [6.289, 1.804, 23.26], [3.618, 1.23, 20.287], [1.213, 5.254, 21.171], [3.628, 7.05, 24.36], [3.626, 3.55, 24.359], [8.981, 0.312, 20.741], [10.122, 7.049, 22.769], [4.926, 8.8, 24.732], [7.188, 6.927, 19.016], [2.483, 5.3, 24.781], [5.877, 1.628, 17.125], [1.676, 2.137, 17.873], [8.882, 7.051, 24.36], [7.736, 8.807, 24.786], [8.774, 2.425, 20.346], [4.36, 3.019, 20.798], [8.543, 2.159, 17.315], [4.875, 7.051, 22.776], [10.178, 5.299, 24.725], [4.875, 3.551, 22.777], [2.155, 3.552, 22.964], [10.178, 8.796, 24.728], [6.417, 8.802, 21.199], [6.431, 5.536, 21.138], [1.446, 8.451, 21.141], [0.968, 2.119, 20.964], [5.64, 5.516, 19.31], [2.077, 9.635, 18.538], [7.404, 7.054, 22.976], [1.791, 1.033, 19.365], [8.952, 5.744, 18.306], [9.812, 7.509, 18.219], [4.387, 7.326, 19.852], [4.822, 9.773, 18.719], [10.279, 4.215, 18.609], [2.154, 6.951, 14.137], [8.692, 9.807, 14.858], [4.194, 7.632, 11.964], [1.98, 7.119, 18.981], [3.457, 7.681, 16.212], [10.249, 2.354, 14.107], [6.388, 1.453, 14.873], [4.123, 6.514, 16.295], [1.005, 5.113, 15.37], [0.086, 0.019, 15.986], [0.01, 2.871, 16.392], [6.168, 1.54, 15.995], [4.11, 5.726, 15.348], [3.034, 1.182, 15.282], [0.03, 5.914, 15.673], [9.638, 10.156, 15.41], [0.113, 7.134, 15.372], [6.863, 6.558, 14.531], [7.166, 5.448, 14.39], [2.687, 2.274, 15.108], [3.4, 0.101, 15.462], [7.313, 4.522, 18.305], [9.489, 5.398, 16.264]]}, "structure_after_r2SCAN": {"cell_angstrom": [10.5, 10.5, 30.0], "elements": "Si O Si Si Si O O O O Si O O Si O O O O O Si O O Si O O Si Si O Si O Si O O O O Si O O Si O Si O O O Si Si O Si Si Si O Si O O O Si O O O O O O O O Si O O O O O Si O O Hf O Hf O O O O O O Hf O O O Hf Hf O Hf O O Hf Hf Hf O O Hf O Hf O O Hf Hf Hf O Hf O O O Hf O O Hf Hf Hf O O O O O O Hf O O Hf O O O O O O O O O O Hf O O Hf Hf O O O O La O O O O O O C O O La C O C C C O O C O O O O", "tags": "00001001110001000001110011011001110110111000011011000011100110111100100022121212221221212222211121112112212222112212212112211122222111111211111111111111111111111111111", "positions_angstrom": [[8.664, 9.329, 6.207], [10.185, 8.838, 6.146], [7.684, 6.596, 6.06], [7.259, 2.282, 8.486], [7.806, 8.844, 11.591], [2.057, 10.131, 6.128], [5.978, 1.662, 7.693], [2.596, 5.696, 11.437], [3.802, 10.325, 12.266], [2.826, 2.365, 9.069], [9.453, 3.037, 5.214], [3.985, 9.291, 7.604], [4.941, 5.082, 6.234], [10.173, 0.013, 9.498], [10.035, 4.465, 7.463], [1.264, 8.725, 8.192], [8.048, 9.364, 7.727], [1.68, 3.224, 8.26], [7.469, 8.053, 8.527], [10.472, 0.201, 19.264], [3.536, 7.346, 9.461], [2.464, 0.459, 11.5], [6.226, 5.941, 5.717], [8.746, 0.332, 5.597], [5.252, 4.413, 9.18], [3.86, 6.489, 10.798], [8.416, 2.32, 7.371], [9.139, 0.818, 10.487], [4.126, 3.278, 9.281], [5.539, 1.998, 6.147], [4.389, 0.881, 5.876], [0.19, 6.074, 12.249], [0.042, 8.031, 10.427], [7.861, 1.415, 9.691], [3.386, 0.126, 6.918], [2.616, 1.778, 10.559], [0.536, 4.942, 9.907], [2.026, 5.938, 6.081], [8.534, 10.273, 11.55], [4.808, 9.172, 11.702], [6.722, 3.713, 9.094], [6.88, 1.986, 5.224], [7.811, 8.13, 5.459], [4.512, 8.522, 8.905], [0.859, 4.606, 8.377], [9.902, 1.978, 11.293], [0.365, 2.235, 12.61], [1.22, 8.806, 6.571], [1.085, 5.013, 11.416], [5.059, 5.442, 10.448], [9.922, 4.499, 5.834], [8.8, 5.603, 5.438], [1.813, 5.718, 7.682], [5.887, 7.891, 8.386], [10.352, 7.681, 12.02], [1.159, 3.629, 12.186], [6.328, 9.074, 12.245], [4.932, 5.23, 7.837], [3.539, 5.602, 5.615], [1.989, 9.773, 10.501], [1.445, 0.978, 12.627], [0.9, 5.006, 5.317], [4.874, 9.511, 10.121], [0.726, 9.266, 9.626], [7.734, 8.187, 10.1], [8.781, 7.857, 12.42], [4.967, 3.49, 5.923], [1.839, 7.519, 5.828], [0.957, 8.439, 12.878], [8.409, 1.913, 5.8], [7.998, 6.759, 7.675], [3.024, 1.074, 8.161], [6.356, 5.398, 23.042], [7.468, 3.648, 22.752], [5.554, 10.507, 20.21], [10.19, 0.145, 22.554], [9.164, 5.695, 20.215], [7.799, 1.898, 24.566], [6.052, 1.932, 20.978], [4.99, 1.895, 24.518], [10.188, 3.64, 22.55], [3.692, 0.145, 24.141], [7.366, 0.483, 19.397], [2.22, 0.144, 22.749], [7.47, 0.15, 22.752], [0.514, 8.649, 19.171], [1.105, 1.895, 23.031], [3.852, 5.012, 20.209], [1.106, 8.895, 23.033], [2.548, 8.896, 24.563], [2.547, 1.898, 24.557], [8.944, 3.645, 24.139], [1.106, 5.394, 23.032], [7.44, 2.587, 18.662], [4.757, 6.415, 17.252], [9.21, 8.85, 20.436], [6.357, 8.899, 23.04], [7.157, 4.627, 14.222], [7.922, 7.265, 20.63], [5.45, 3.47, 19.007], [4.94, 0.148, 22.558], [2.755, 6.742, 20.587], [3.676, 8.385, 18.076], [8.944, 0.147, 24.14], [7.801, 5.396, 24.568], [10.378, 3.942, 20.341], [10.242, 1.896, 24.51], [4.991, 5.396, 24.516], [2.219, 7.145, 22.75], [6.354, 1.898, 23.041], [3.688, 1.292, 20.073], [1.277, 5.34, 20.954], [3.693, 7.144, 24.142], [3.69, 3.645, 24.141], [9.018, 0.37, 20.552], [10.187, 7.144, 22.55], [4.99, 8.895, 24.513], [7.254, 6.998, 18.81], [2.547, 5.395, 24.562], [5.837, 1.728, 16.934], [1.73, 2.171, 17.662], [8.946, 7.145, 24.141], [7.8, 8.901, 24.567], [8.845, 2.483, 20.164], [4.389, 3.098, 20.596], [8.521, 2.175, 17.165], [4.939, 7.145, 22.557], [10.242, 5.393, 24.507], [4.939, 3.645, 22.558], [2.219, 3.647, 22.745], [10.242, 8.89, 24.509], [6.489, 8.896, 20.984], [6.498, 5.623, 20.927], [1.511, 8.556, 20.928], [1.078, 2.237, 20.742], [5.69, 5.587, 19.111], [2.136, 9.708, 18.327], [7.468, 7.149, 22.757], [1.861, 1.09, 19.164], [8.986, 5.808, 18.114], [9.899, 7.547, 18.017], [4.45, 7.422, 19.652], [4.889, 9.848, 18.5], [10.33, 4.284, 18.397], [2.149, 6.965, 14.058], [8.577, 9.677, 14.901], [4.201, 7.633, 11.944], [2.052, 7.208, 18.786], [3.536, 7.736, 16.01], [10.176, 2.354, 14.013], [6.497, 1.388, 14.732], [4.185, 6.56, 16.108], [0.976, 5.132, 15.242], [0.02, -0.068, 15.926], [-0.004, 2.9, 16.273], [6.211, 1.56, 15.835], [4.146, 5.756, 15.173], [3.012, 1.247, 15.197], [-0.034, 5.913, 15.478], [9.545, 10.048, 15.407], [0.024, 7.125, 15.136], [6.832, 6.864, 14.759], [6.999, 5.745, 14.495], [2.714, 2.341, 14.94], [3.334, 0.158, 15.439], [7.355, 4.585, 18.135], [9.422, 5.397, 16.055]]}, "run_times": ["melt and quench of 2 cells with the learned potential PET-MAD, 64 runs (167 atoms): 2,798 to 6,594 s each on 4 vCPUs (AMD EPYC, Intel Xeon).", "r²SCAN relaxation, 121 runs (167 atoms): 194 to 1,022 s each on 16 vCPUs (AMD EPYC, Intel Xeon).", "HSE06 single point, 4 runs (167 atoms): 457 to 934 s each on 16 vCPUs (AMD EPYC, Intel Xeon)."]}